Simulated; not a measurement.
{"formula": "Sr2Ir3In5", "space_group": "Cmc2_1", "property": "orbital make-up of the electronic states", "method": {"name": "r²SCAN, with Löwdin's projections of the states", "program": "our DFT code", "known_error": "In our tests on 61 crystals, our DFT code and VASP agreed within 0.05 eV on a centre and 1 point on a share nine times in ten, but another choice of orbitals often changes a share by 10 to 60% of itself, and typically moves a centre by 0.1 eV, or by 0.3 for an early metal's d and 0.7 for a metal's p."}, "notes": ["Our DFT code projects the states on free atoms' orbitals, made orthogonal by Löwdin's method, and our own script averages over energy, so counts and shares are approximate.", "A shell's centre is the mean energy of the middle 80% of its filled states, over all its element's atoms, and its marks are the means around their 10% and 90% points. Its count includes its share of the bonds, so a formally empty shell has one too.", "Energies are from the Fermi level, and states are counted down to −12 eV, or −17 for In 5s and In 5p. A shell may have gaps between its marks, so its centre is a mean and needn't be a level. Weight in a distant band can pull a mark far out, and the centre too.", "Densities of states are of both spins, and are converged to about 5%, except beside narrow peaks and in dips. Those at the Fermi level are averaged over about 0.1 eV, so beside a steep edge they take in its tail.", "The rest of the states lies in shells that aren't named, such as most elements' outer s, or in no orbital, as between the atoms. Most metals' empty p shells aren't projected on, so their neighbours' counts and shares take in part of that weight.", "The empty d shell of Sr is projected on for the shares, and not for the counts.", "The d shell of Sr is wide enough to take in part of the neighbours' states, so its weight at the Fermi level can be too high.", "These states are calculated without spin–orbit coupling, which would split In 5p and Ir 5d."], "values": {"filled_shells": {"Ir 5d": {"electrons_per_atom": 8.3, "centre_eV": -2.03, "lower_mark_eV": -3.5, "upper_mark_eV": -1.0}, "In 5s": {"electrons_per_atom": 1.2, "centre_eV": -5.64, "lower_mark_eV": -7.9, "upper_mark_eV": -1.9}, "In 5p": {"electrons_per_atom": 2.1, "centre_eV": -2.96, "lower_mark_eV": -6.5, "upper_mark_eV": -0.5}}, "states_at_the_fermi_level_per_eV_per_atom": 0.47, "mean_states_per_eV_per_atom_in_ranges_from_the_fermi_level": {"−1.5 to 0 eV": 0.59, "−0.3 to 0 eV": 0.57, "0 to 0.3 eV": 0.45, "0 to 1.5 eV": 0.47}, "shares_at_the_fermi_level_percent": {"In 5p": 39, "Ir 5d": 34, "Sr 4d": 14, "In 5s": 6, "the rest": 7}, "states_at_the_fermi_level_per_eV_per_atom_of_its_element": {"Sr 4d": 0.33, "Ir 5d": 0.53, "In 5s": 0.055, "In 5p": 0.37}}, "structure": {"cell": {"a": 4.545, "b": 26.718, "c": 7.447}, "sites": [["Sr", "4a", 0, 0.0253, 0], ["Sr", "4a", 0, 0.3261, 0.0621], ["Ir", "4a", 0, 0.1095, 0.7489], ["Ir", "4a", 0, 0.2716, 0.5722], ["Ir", "4a", 0, 0.4505, 0.7861], ["In", "4a", 0, 0.0966, 0.3796], ["In", "4a", 0, 0.2068, 0.8678], ["In", "4a", 0, 0.2123, 0.271], ["In", "4a", 0, 0.3736, 0.5256], ["In", "4a", 0, 0.4484, 0.1693]], "relaxed_in": "r²SCAN", "starting_structure": "a calculated one from the Alexandria database"}, "ground_state": {"method": "r²SCAN", "program": "our DFT code", "energy_above_hull_meV_per_atom": 60, "magnetic_order": "none"}, "notes_on_the_results": {"notes": ["Within 1.5 eV of the Fermi level the density of states, per eV and atom and averaged over about 0.1 eV, is highest (1.49) at the lower end of that range. Within 1.5 eV of the Fermi level it is lowest (0.37) at −0.70 eV."]}, "run_times": {"this_property": ["Our DFT code, r²SCAN single point with density of states, 2 runs (20 atoms, 320 k-points, 2,025-point k-mesh for the density of states): 10 to 13 min each on 16 vCPUs (Intel Xeon).", "Of these, the runs added for the analysis of the shells (methods run: r²SCAN) used 2.8 vCPU-hours.", "Of these, the runs added for the analysis of the Fermi level (methods run: r²SCAN) used 3.3 vCPU-hours.", "A calculation may also rest on runs that weren't added for it."]}}